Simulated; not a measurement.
{"formula": "BaCuTeF", "space_group": "P4/nmm", "property": "the band gap in LAK, TASK, mTASK or HLE17, semilocal stand-ins for a hybrid", "method": {"name": "a meta-GGA made for gaps, starting from the crystal as relaxed in r²SCAN", "program": "VASP 6.6.1", "settings": {"functional": "TASK"}, "run_in": "TASK", "in_general": "Each meta-GGA is self-consistent on the ground state's structure and magnetic order, without spin–orbit coupling. Against measured gaps, our mean signed errors for s–p semiconductors and for insulators over 4.5 eV were: TASK +0.1 and −0.5 eV, mTASK +0.4 and +0.5, LAK −0.2 and −2.4, HLE17 −0.3 and −1.7, and r²SCAN −0.6 and −2.5. All were low for oxides with empty d shells, and TASK averaged −0.7 in oxides and fluorides. VASP gives the levels, and our own scripts find the band edges. Any check in GPAW calls Libxc through a wrapper of our own for LAK and HLE17, and makes some of its PAW files afresh."}, "structure": {"origin_choice": 2, "cell": {"a": 4.422, "c": 9.415}, "sites": [["Ba", "2c", 0.25, 0.25, 0.3433], ["Cu", "2a", 0.75, 0.25, 0], ["Te", "2c", 0.25, 0.25, 0.8401], ["F", "2b", 0.75, 0.25, 0.5]], "relaxed_in": "r²SCAN", "starting_structure": "a calculated one from the Materials Project"}, "values": {"band_gap_in_TASK_in_eV": 1.71, "excess_of_the_least_direct_gap_over_the_band_gap_in_TASK_in_eV": 0}, "notes_on_the_results": {"notes": ["Band gap in TASK, by VASP, on the structure that r²SCAN gave: 1.71 eV, direct, at Γ.", "Band gap in r²SCAN itself, by our DFT code in the ground state: 1.23 eV, direct, at Γ."]}, "run_times": {"this_calculation": ["VASP, TASK ground state and band-edge search (8 atoms, 75 k-points): 2.1 min on 16 vCPUs (Intel Xeon)."]}}